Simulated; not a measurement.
{"formula": "MgCuAs", "space_group": "P4/nmm", "property": "point defect", "of": {"defect": "interstitial H"}, "method": {"name": "r²SCAN supercell at one k-point, searched from several starting structures in PBEsol, corrected for its size, and set against HSE06's band edges", "program": "VASP 6.6.1, with our DFT code for the band edges and the permittivity, and pydefect 0.10.1 for the correction", "known_error": "Hydrogen's levels were 0.07 eV from measured ones on average in eight semiconductors; formation energies were 0.5 eV off for Schottky and Frenkel pairs, nearly all in halides, and a like calculation of neutral oxygen vacancies was 0.8 eV off."}, "notes": ["Aligned by the mean electrostatic potential, HSE06's valence-band top lies 0.32 eV below r²SCAN's, and its conduction-band bottom 0.18 eV below r²SCAN's, whose gap is 0.10 eV with the supercell's settings. Unless it is said below, a deep level stays put while those edges move, so its depth changes by that edge's shift.", "H₂ is taken as no richer than at 1000 K and 1 bar, and all else is at 0 K.", "Only its likeliest places were calculated, so a lower one may have been missed. Only the nearest neighbours are listed, so longer bonds may be left out.", "The remaining notes are on the crystal's structure and ground state.", "A real form can lie above another if it is made at high pressure or temperature. DFT can also misrank two forms, as r²SCAN puts rutile above anatase, and hcp Co above bcc."], "caution": "Some of these results are doubtful; see the notes after them.", "values": {"host_band_gap_eV": 0.23, "stable_charges": [0, -1], "transition_levels": [{"charges": "0/-1", "above_valence_band_eV": 0.01, "below_conduction_band_eV": 0.22, "kind": "shallow acceptor"}], "formation_energy_with_fermi_level_at_valence_band_top_eV": {"+1": 2.15, "0": 2.09, "-1": 2.1}, "formation_energy_with_fermi_level_in_mid_gap_eV": 1.99, "growth_for_these_energies": {"favours_the_defect": "most", "chemical_potentials_from_elements_at_0_K_eV": {"H": -0.71}, "in_equilibrium_with": ["H₂ gas at 1000 K and 1 bar"]}}, "structure": {"origin_choice": 2, "cell": {"a": 3.961, "c": 6.266}, "sites": [["Mg", "2c", 0.25, 0.25, 0.3209], ["Cu", "2a", 0.75, 0.25, 0], ["As", "2c", 0.25, 0.25, 0.7466]], "relaxed_in": "r²SCAN", "starting_structure": "a calculated one from the Materials Project"}, "ground_state": {"method": "r²SCAN", "program": "our DFT code", "energy_above_hull_meV_per_atom": 22, "magnetic_order": "none"}, "notes_on_the_results": {"notes": ["Charges from +1 to −1 were calculated, in a supercell of 48 atoms whose images lie 10.1 Å apart. There, at one mean-value k-point, away from Γ, VASP relaxed eleven defect structures with PBEsol, and then, with r²SCAN, the best at each charge that the defect held. A relaxation stops, often at its first step in the second functional, once it is predicted to gain under 4 meV more in the first or 8 meV in the second, and that gain is counted. One that runs out of steps may have up to 50 meV left. The size correction (after Kumagai and Oba) uses a static permittivity of 22 to 26 by axis, from our DFT code's perturbation theory with r²SCAN. That functional gives this crystal a direct gap of only 0.12 eV, so the permittivity is a rough one, from a coarse k-mesh that avoids the points of high symmetry.", "The level (0/−1) is shallow: no deeper state of its hole was found by a search that began in PBEsol, and a hydrogen-like model with a calculated band mass of 0.26 free-electron masses binds it by under 0.01 eV. No positive state was found to be stable in the gap (though the crossing (+1/−1) lies only 0.03 eV inside the valence band).", "At a charge of −1, it has 4 Mg at 2.04 Å.", "At a charge of +1 it or the atoms near it can rearrange, but the best such structure that was found misses being stable by 0.06 eV where it comes nearest: it has 1 As at 1.66 Å and 1 Cu at 1.73 Å.", "The remaining notes are on the crystal's structure and ground state.", "Another structure of this formula, in space group Pnma, lies 7 meV per atom below the crystal.", "In r²SCAN, a gap as narrow as this crystal's is often half the real one, or less."]}, "run_times": {"this_property": ["Our DFT code, r²SCAN single point (6 atoms, 96 k-points): 6 s on 4 vCPUs (AMD EPYC).", "Our DFT code, HSE06 single point with band energies, 2 runs (6 atoms, 245 k-points, bands at 5 k-points): 74 s to 1.7 min each on 16 vCPUs (AMD EPYC).", "Our DFT code, r²SCAN single point with band energies (6 atoms, 216 k-points, bands at 4 k-points): 7 s on 4 vCPUs (AMD EPYC).", "Our DFT code, r²SCAN DFPT permittivity and Born charges with their ground state (6 atoms, 108 k-points): 3.4 min on 4 vCPUs (AMD EPYC).", "Our DFT code, r²SCAN DFPT Γ-point phonons with their ground state (6 atoms, 108 k-points): 4.2 min on 4 vCPUs (AMD EPYC).", "pydefect, finite-size charge corrections, 11 runs: 2 to 3 s each on 4 vCPUs (AMD EPYC), summing to 23 s.", "Its runs, timed or not, include those on the perfect crystal, and any on an element, but not those behind its hull of competing phases."]}}